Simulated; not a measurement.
{"formula": "BiTaO4", "space_group": "Pnna", "property": "an insulator's quasiparticle gap, as photoemission measures it", "method": {"name": "a repeat of G₀W₀, starting from the crystal as relaxed in r²SCAN", "program": "VASP 6.6.1", "settings": {"start": "r²SCAN"}, "as_run": ["G₀W₀ was repeated only on a coarser k-mesh and with the smaller bases, with no estimate of the repeat's own error. The corrections for finer meshes and for the largest basis are our DFT code's in both results, and are unchecked."], "by_quantity": ["band gap, least direct gap: G₀W₀ from r²SCAN"], "the_first_calculation_in_general": "One step of many-body perturbation theory corrects a starting functional's band edges for screened exchange and correlation. Excitons, phonons and spin–orbit coupling, which usually lower absorption edges, are left out. Started from r²SCAN it averaged 0.1 eV above 24 simple solids' measured gaps, and started from HSE06 0.3, scattering by 0.2. From r²SCAN, shallow filled d levels left gaps too narrow, by 1.4 eV in CuCl and 0.5 in ZnO, probably partly because our basis is incomplete. Our DFT code calculates the quasiparticle levels. Our own scripts extrapolate them in plane waves and k-points, interpolate the corrections onto the crystal's denser bands, and for heavy atoms may estimate spin–orbit coupling from its effect in r²SCAN."}, "caution": "Some of these results are doubtful; see the notes after them.", "structure": {"cell": {"a": 5.66, "b": 11.8, "c": 4.984}, "sites": [["Bi", "4c", 0.25, 0, 0.2209], ["Ta", "4d", 0.6363, 0.25, 0.25], ["O", "8e", 0.0848, 0.0977, 0.9123], ["O", "8e", 0.1435, 0.6959, 0.0059]], "relaxed_in": "r²SCAN", "starting_structure": "a measured one from the Crystallography Open Database"}, "values": {"band_gap_by_G₀W₀_from_r²SCAN_in_eV": 4.66, "least_direct_gap_by_G₀W₀_from_r²SCAN_in_eV": 4.7, "excess_of_the_least_direct_gap_over_the_band_gap_by_G₀W₀_from_r²SCAN_in_eV": 0.04}, "notes_on_the_results": {"notes": ["VASP repeated G₀W₀ from r²SCAN on the ground state's structure, with its own PAW files, on 2 k-points. A band edge lies off that mesh, so the two codes are taken to differ there as they do on it. VASP also repeated the runs that extrapolate the basis, up to a cutoff of 165 eV in the screening, on a coarse mesh. The corrections for finer meshes and higher cutoffs are our DFT code's.", "Band gap by G₀W₀: 4.66 eV with VASP's runs in place of those of our DFT code, against 4.63 from our DFT code alone. The least direct gap is 4.70 eV, against 4.67.", "G₀W₀ was repeated only on a coarser k-mesh and with the smaller bases, with no estimate of the repeat's own error. The corrections for finer meshes and for the largest basis are our DFT code's in both results, and are unchecked."]}, "run_times": {"this_calculation": ["VASP, G₀W₀@r²SCAN quasiparticle energies with their ground state, 2 runs (24 atoms, 2 k-points): 8.5 min (880 bands, 100 eV screening cutoff) and 8.6 min (928 bands, 105 eV screening cutoff) on 16 vCPUs (Intel Xeon).", "VASP, G₀W₀@r²SCAN quasiparticle energies with their ground state (24 atoms, 2 k-points, 1,740 bands, 165 eV screening cutoff): 15 min on 60 vCPUs (AMD EPYC).", "Together these used 20 vCPU-hours."]}}